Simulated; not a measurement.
{"subject": "A step of wet etching: the Si–Ge bond of SiH₂(GeH₃)–GeH₃, attacked in water by H₂O₂ with HF, as an oxidant, with 3 further water molecules", "context": "The cluster is a free molecule that stands for one site of SiGe, with no lattice to hold it. The etchant is met in mixtures of HF and H₂O₂. Clusters and etchants are crossed systematically, so this needn't be a workable etch, and one step's rate isn't a film's etch rate.", "cluster_smiles": "[GeH3][SiH2:1][GeH3:2]", "etchant_smiles": "[OH:3][OH:4].F", "numbered_atoms": "1 is the centre, 2 leaves it, and 3 or an atom like it attacks, and parts from 4. Protons on N, O, S and halogens are free to move, so the names are of the starting forms.", "total_charge": 0, "method": {"search": "A learned potential (OrbMol-v2), with a correction for the solvent that we fitted to DFT, searched at random for the complexes, intermediates and saddles, with protons passing directly or by way of the other molecules. It kept only paths on which the named etchant breaks the named bond, though a water may bind the centre too, and which leave the cluster's other bonds whole. So an attack by another of the molecules, on another bond or on a capping group may be faster. Most of that search ran on a quicker network that we taught to copy the potential, which then refined the lowest. All structures are closed shells, so no path by way of radicals, or of the solid's own electrons and holes, was searched.", "structures_and_vibrations": "B3LYP-D4 in PySCF, in a C-PCM continuum of water with SMD's radii (but at least 2 Å for metals), then converged the lowest candidates, followed each saddle downhill to both its ends by relaxations in short steps, and gave the vibrations, by differences of its forces. Its basis is def2-SVP on H to F, and def2-TZVP on heavier atoms without the main groups' f functions, with diffuse functions on N, chalcogens and halogens. Every structure, vibration and energy here is from DFT or beyond. ", "energies": "Final energies are single points by PySCF, in the def2-TZVPD basis with density fitting, in SMD's continuum of water at 25 °C, with SMD18's radii for Br and I and at least 2 Å for each metal. Elements past Kr have def2's scalar-relativistic core potentials, and there is no other relativity, no spin–orbit coupling and no counterpoise correction. The second continuum is C-PCM, with 1.2 times the van der Waals radii (1.32 Å for H, and at least 2.4 Å for metals) and no surface tensions. The values in a vacuum are on the same structures. There most ions with two or more negative charges don't bind their last electrons, which only the basis holds in. CCSD(T) is a composite estimate of its basis limit in a vacuum, with ωB97M-V's solvation energy added: Hartree–Fock in quadruple zeta, MP2's correlation extrapolated from triple and quadruple zeta (both by PySCF), and Psi4's DLPNO-CCSD(T) less its local MP2 in triple zeta, with its normal cut-offs, but for a tight one on pairs and looser ones on triples. The bases are jun-cc-pV(n+d)Z for H, B to F and Al to Cl, cc-pwCVnZ for the d block, and aug-cc-pwCVnZ less its highest diffuse shell for the heavier p block, with core potentials from Cu on. The d block's outer cores and the heavier p block's d shells are correlated, and other cores are frozen. On 14 small reactions of ours, the local approximation was 0.014 eV (0.6% of their mean size) from canonical CCSD(T) on average, and at most 0.04 eV (3%), and bound every complex a little too weakly. ωB97M-V was repeated in def2-QZVPPD, as a check of the basis. Psi4 repeated ωB97M-V as a second code, with PCMSolver's IEF-PCM on the same spheres, in the median of five tilings. It began from PySCF's orbitals in a small basis, and took from PySCF SMD's surface tensions and any core potentials' integrals.", "charges_and_bond_orders": "Charges, Wiberg's bond orders (both in intrinsic atomic orbitals) and frontier levels are ωB97M-V's in SMD. Atoms are numbered by their lines in that point's own structure, and angles are in degrees.", "free_energies": "A free energy adds to each method's energy the zero-point and thermal terms of a rigid rotor and harmonic oscillator, with Grimme's free-rotor entropy for soft modes, at 1 mol/L. Each state is the lowest arrangement that was found for it, with no symmetry number or entropy of conformers, so values are for one bond. Changes of conformer and of hydrogen bonds, the moves of protons away from an intermediate's centre or within the reactants' and products' complexes, and a metal's uptake of water are all taken to be fast.", "barriers_and_rates": "The barrier is the largest rise in free energy along the path, from the separate reactants, their complex, or any intermediate that is reached before that rise's top. B3LYP-D4, with estimated thermal terms, judges which minima off the path are so reached. But where such a minimum seemed deep enough to raise the barrier, and its way in lay within about 30 kJ/mol of that top, ωB97M-V at 25 °C settles it for all methods. Every method's barrier is along the path that is lowest by ωB97M-V, which needn't be its own lowest. Rates are Eyring's, with no tunnelling or recrossing. The continuum is that of pure water at 25 °C at every temperature, which is a rough stand-in for a hot or concentrated bath, and its own entropy is counted in the energy. Bringing molecules together costs a gas's entropy here, so a barrier from the separate reactants probably grows too fast with temperature, by roughly 15 kJ/mol in 100 K, and these rates give no reliable activation energy."}, "known_errors": "These calculations missed their check against measurements, in every method. On 31 measured rates of molecules in water, ωB97M-V's barriers are 13 kJ/mol (17%) off on average, which is over a hundredfold in rate. It orders 49 of 53 clearly different pairs of molecules' rates rightly, but its differences are about as far off as the measured ones are large. Against 19 etch rates of Si, Ge and their compounds, each taken as one site's barrier, it's 27 kJ/mol (30%) off, and orders only 16 of 21 clear pairs rightly, so it doesn't predict selectivities. Its 22 activation energies are 30 kJ/mol (51%) too low on average. No molecule tested an oxidation, fluoride's attack on Si, or any bond of Si or Ge but Si–O, and nothing tested HfO₂, ZrO₂, a low-k film or any III–V compound but AlN. For bonds of Ge, ωB97M-V rightly makes SiGe slower than Si in TMAH, but with a barrier 40 kJ/mol (46%) too high. That of Ge in H₂O₂ is 57 (83%) too high, which wrongly makes it slower than Si there, though it really etches far faster. In our oxidations by peroxides, ωB97M-V is on average 14 kJ/mol (about 12% of the barrier) above CCSD(T) at 100 highest saddles whose O–O is over 1.7 Å, by up to 49, but on average level with it at 292 shorter ones. So a barrier with a long O–O is probably too high, and its choice between two mechanisms with unlike O–O lengths is unreliable. The products' complex is the lowest oxidised form that was found, which may lie further steps beyond the last saddle. In our own tests, three new searches in place of the one, with an earlier and less thorough way of following them up, moved 102 barriers by 4 kJ/mol (6%) on average, 13 of them by over 10, and by at most 26. Converging and vibrating the structures again in a triple-zeta basis on every atom moved 21 smaller cases' barriers by 1.2 kJ/mol (1.4%) on average, and by at most 4. The forces leave out the grid's response. Adding it, on a finer grid, moved 34 structures' free energies by 0.3 kJ/mol on average (0.4% of a typical barrier), and by at most 3.", "separate_reactants": {"about": "The zero of every level is the cluster alone at 1 mol/L, and the etchant together with its waters at 1 mol/L, each in the continuum. That leaves out the coming together of HF and H₂O₂ from a dilute bath, whose free energy is +10 kJ/mol by ωB97M-V at 1 mol/L, from three waters round each.", "cluster": {"centre": "Si2", "centre's_charge": 0.28, "centre's_neighbours": [{"atoms": "Si2–Ge3", "group": "GeH₃, which leaves", "length_ang": 2.39, "bond_order": 1.0, "charge": 0.23}, {"atoms": "Si2–Ge1", "group": "GeH₃", "length_ang": 2.391, "bond_order": 1.0, "charge": 0.23, "angle_from_the_leaving_atom": 111}, {"atoms": "Si2–H7", "group": "H", "length_ang": 1.488, "bond_order": 0.96, "charge": -0.12, "angle_from_the_leaving_atom": 110}, {"atoms": "Si2–H8", "group": "H", "length_ang": 1.488, "bond_order": 0.96, "charge": -0.12, "angle_from_the_leaving_atom": 109}], "highest_filled_eV": -9.557, "lowest_empty_eV": 1.316}, "etchant_with_its_waters": {"molecules": "H₂O₂ + HF + 3 H₂O", "highest_filled_eV": -10.851}}, "mechanism": "oxidation in one step", "lowest_path_found": [{"point": "the reactants' complex", "molecules": "Ge₂SiH₈ + H₂O₂ + HF + 3 H₂O", "free_energy_at_25_C_kJ_per_mol": {"ωB97M-V": 27.0, "PBE0-D3(BJ)": 24.4, "r²SCAN-D4": 28.3, "LC-ωPBE-D3(BJ)": 23.0, "ωB97M-V in C-PCM": 43.6}, "energy_without_thermal_terms_by_ωB97M-V_kJ_per_mol": -22.3, "centre": "Si2", "centre's_charge": 0.28, "centre's_neighbours": [{"atoms": "Si2–Ge3", "group": "GeH₃, which leaves", "length_ang": 2.392, "bond_order": 1.0, "charge": 0.23}, {"atoms": "Si2–Ge1", "group": "GeH₃", "length_ang": 2.389, "bond_order": 1.0, "charge": 0.23, "angle_from_the_leaving_atom": 109}, {"atoms": "Si2–H13", "group": "H", "length_ang": 1.488, "bond_order": 0.96, "charge": -0.11, "angle_from_the_leaving_atom": 110}, {"atoms": "Si2–H14", "group": "H", "length_ang": 1.485, "bond_order": 0.96, "charge": -0.12, "angle_from_the_leaving_atom": 110}]}, {"point": "saddle 1", "what": "Between the two ends of its descents, Si2–O4 forms, Ge3–O4 forms, Si2–Ge3 breaks, O4–O5 breaks, H18 moves from O4 to O9, H20 moves from O9 to F6, H21 moves from O7 to O5 and H22 moves from F6 to O7.", "unstable_mode_per_cm": "530i", "that_mode_mostly_changes": ["O4–O5", "Ge3–O4"], "free_energy_at_25_C_kJ_per_mol": {"ωB97M-V": 133.3, "PBE0-D3(BJ)": 113.7, "r²SCAN-D4": 81.1, "LC-ωPBE-D3(BJ)": 153.3, "ωB97M-V in C-PCM": 140.2}, "energy_without_thermal_terms_by_ωB97M-V_kJ_per_mol": 93.4, "centre": "Si2", "centre's_charge": 0.63, "centre's_neighbours": [{"atoms": "Si2–Ge3", "group": "GeH₃, which leaves", "length_ang": 2.5, "bond_order": 0.73, "charge": 0.18}, {"atoms": "Si2–Ge1", "group": "GeH₃", "length_ang": 2.502, "bond_order": 0.78, "charge": 0.06, "angle_from_the_leaving_atom": 89}, {"atoms": "Si2–O4", "group": "O(O)", "length_ang": 1.794, "bond_order": 0.47, "charge": -0.55, "hydrogen_bonds_accepted": 1, "angle_from_the_leaving_atom": 73}, {"atoms": "Si2–H13", "group": "H", "length_ang": 1.493, "bond_order": 0.9, "charge": -0.18, "angle_from_the_leaving_atom": 123}, {"atoms": "Si2–H14", "group": "H", "length_ang": 1.494, "bond_order": 0.9, "charge": -0.18, "angle_from_the_leaving_atom": 124}], "other_changing_bonds": [{"atoms": "Ge3–O4", "length_ang": 2.615, "bond_order": 0.16}, {"atoms": "O4–O5", "length_ang": 1.652, "bond_order": 0.78}, {"atoms": "O5–H21", "length_ang": 1.454, "bond_order": 0.23}, {"atoms": "F6–H20", "length_ang": 1.073, "bond_order": 0.48}, {"atoms": "O7–H21", "length_ang": 1.054, "bond_order": 0.6}, {"atoms": "O9–H20", "length_ang": 1.295, "bond_order": 0.34}]}, {"point": "the products' complex", "molecules": "Ge₂SiH₈O + HF + 4 H₂O", "free_energy_at_25_C_kJ_per_mol": {"ωB97M-V": -403.1, "PBE0-D3(BJ)": -387.1, "r²SCAN-D4": -394.8, "LC-ωPBE-D3(BJ)": -401.5, "ωB97M-V in C-PCM": -390.4}, "energy_without_thermal_terms_by_ωB97M-V_kJ_per_mol": -455.3, "centre": "Si2", "centre's_charge": 0.88, "centre's_neighbours": [{"atoms": "Si2–Ge3", "group": "GeH₃(O), which leaves", "length_ang": 3.185, "bond_order": 0, "charge": 0.82}, {"atoms": "Si2–Ge1", "group": "GeH₃", "length_ang": 2.394, "bond_order": 0.96, "charge": 0.17}, {"atoms": "Si2–O4", "group": "O(Ge)", "length_ang": 1.657, "bond_order": 0.75, "charge": -0.95, "hydrogen_bonds_accepted": 1}, {"atoms": "Si2–H13", "group": "H", "length_ang": 1.483, "bond_order": 0.92, "charge": -0.15}, {"atoms": "Si2–H14", "group": "H", "length_ang": 1.489, "bond_order": 0.9, "charge": -0.17}]}], "barrier": {"at_25_C_kJ_per_mol": {"ωB97M-V": 133.3, "PBE0-D3(BJ)": 113.7, "r²SCAN-D4": 81.1, "LC-ωPBE-D3(BJ)": 153.3, "ωB97M-V in C-PCM": 140.2}, "range_over_the_methods_kJ_per_mol": 72.2, "that_range_as_percent_of_ωB97M-V's_barrier": 54, "by_ωB97M-V_it_runs": "from the separate reactants to saddle 1", "its_parts_by_ωB97M-V_kJ_per_mol": {"energy_in_a_vacuum": 106.7, "the_continuum": -13.3, "zero_point_energy": -8.8, "thermal_enthalpy": 2.1, "minus_T_times_entropy": 46.5}, "the_same_rise_by_the_structures'_B3LYP-D4_kJ_per_mol": 119.4, "the_same_rise_in_repeats_kJ_per_mol": {"ωB97M-V/def2-QZVPPD": 135.8, "ωB97M-V by Psi4": 133.1}}, "rates": [{"celsius": 25, "barrier_by_ωB97M-V_kJ_per_mol": 133.3, "log10_of_the_rate_per_second_with_1_mol_per_L_of_etchant_with_its_parts_together": {"ωB97M-V": -10.6, "PBE0-D3(BJ)": -7.1, "r²SCAN-D4": -1.4, "LC-ωPBE-D3(BJ)": -14.1, "ωB97M-V in C-PCM": -11.8}}, {"celsius": 80, "barrier_by_ωB97M-V_kJ_per_mol": 142.7, "log10_of_the_rate_per_second_with_1_mol_per_L_of_etchant_with_its_parts_together": {"ωB97M-V": -8.2, "PBE0-D3(BJ)": -5.3, "r²SCAN-D4": -0.5, "LC-ωPBE-D3(BJ)": -11.2, "ωB97M-V in C-PCM": -9.3}}], "net_reaction": {"about": "That bond's reaction with the neutral reagent, between separate molecules in the continuum with no explicit water, each at 1 mol/L but for water, which is pure. The path's own products may differ from these, as by taking up water. Against eight measured equilibria, ωB97M-V's net reactions are 28 kJ/mol (109%) too favourable for the four in which HF replaces a borate's OH, and 6 (47%) off on average for the rest.", "smiles": "OO + [GeH3][SiH2][GeH3] >> O + [GeH3][O][SiH2][GeH3]", "free_energy_at_25_C_kJ_per_mol": {"ωB97M-V": -418.2, "PBE0-D3(BJ)": -396.6, "r²SCAN-D4": -407.6, "LC-ωPBE-D3(BJ)": -411.7, "CCSD(T)": -424.5, "ωB97M-V in C-PCM": -415.4}, "energy_without_thermal_terms_by_ωB97M-V_kJ_per_mol": -431.8}, "starts_in_the_search": 7684, "series": ["Si–GeH₃, with H or GeH₃ on the centre, in which what changes is the number of GeH₃ groups on the centre", "Si(GeH₃)–GeH₃, with H or OH on the centre, in which what changes is the number of OH groups on the centre", "Si(GeH₃)–GeH₃, with H or F on the centre, in which what changes is the number of F groups on the centre", "MH₂ with two M′H₃ groups, one of which leaves, in which what changes is the elements M and M′", "SiH₂(GeH₃)–GeH₃ with each etchant"], "structures_ang": {"the separate cluster": ["Ge -1.961 -0.333 0.190", "Si 0.163 0.576 0.803", "Ge 1.845 -0.081 -0.761", "H -2.370 0.162 -1.212", "H -1.897 -1.874 0.157", "H -3.062 0.081 1.189", "H 0.534 0.108 2.167", "H 0.075 2.062 0.844", "H 1.973 -1.617 -0.805", "H 3.225 0.506 -0.394", "H 1.476 0.410 -2.177"], "the reactants' complex": ["Ge -2.181 -1.335 -1.079", "Si -1.366 -0.817 1.107", "Ge -1.953 1.443 1.627", "O 0.941 2.779 -1.035", "O 0.413 1.563 -1.589", "F 3.104 -0.221 0.975", "O 2.147 -0.550 -1.181", "O 1.141 -3.054 -1.274", "O 1.834 2.143 1.399", "H -1.958 -2.816 -1.455", "H -3.695 -1.045 -1.163", "H -1.469 -0.460 -2.130", "H -1.976 -1.732 2.110", "H 0.107 -0.992 1.160", "H -1.752 2.352 0.396", "H -3.438 1.528 2.038", "H -1.099 2.010 2.782", "H 1.121 2.026 2.047", "H -0.520 1.562 -1.302", "H 2.293 1.275 1.359", "H 1.451 0.136 -1.312", "H 2.681 -0.388 0.025", "H 0.312 -3.136 -1.773", "H 1.706 -1.439 -1.234", "H 1.250 2.503 -0.121", "H 0.907 -3.337 -0.376"], "saddle 1": ["Ge -2.744 -1.598 1.481", "Si -1.298 -0.239 -0.043", "Ge -1.911 1.814 1.245", "O -0.444 1.139 -0.811", "O 0.383 0.769 -2.193", "F 3.364 0.707 0.466", "O 2.464 -0.511 -1.626", "O 1.806 -2.935 -1.050", "O 1.623 2.309 0.413", "H -2.811 -3.080 0.988", "H -2.260 -1.716 2.959", "H -4.241 -1.180 1.613", "H -2.012 -0.677 -1.280", "H -0.091 -1.073 0.236", "H -1.283 3.211 1.030", "H -3.436 1.964 1.020", "H -1.705 1.450 2.738", "H 0.825 1.876 -0.015", "H 0.592 1.674 -2.484", "H 2.582 1.442 0.488", "H 1.596 0.045 -1.847", "H 2.875 -0.108 -0.807", "H 0.958 -2.920 -0.575", "H 2.192 -1.472 -1.407", "H 1.334 2.587 1.298", "H 1.643 -3.479 -1.838"], "the products' complex": ["Ge -2.020 1.064 -2.009", "Si -1.354 1.608 0.225", "Ge 1.667 2.256 -0.550", "O 0.289 1.524 0.419", "O -1.194 -2.411 -0.180", "F 2.826 -1.404 0.763", "O 1.278 -0.287 2.174", "O -0.793 -1.951 2.467", "O 1.137 -1.598 -1.377", "H -1.617 -0.370 -2.403", "H -3.554 1.183 -2.142", "H -1.381 2.035 -3.025", "H -1.952 0.665 1.202", "H -1.830 2.982 0.546", "H 1.345 3.751 -0.691", "H 2.900 1.969 0.309", "H 1.675 1.523 -1.898", "H 0.897 0.420 1.594", "H -1.902 -1.864 -0.552", "H -0.370 -2.098 -0.633", "H 0.521 -0.919 2.343", "H 2.144 -0.909 1.417", "H -0.983 -2.158 1.514", "H -0.564 -2.800 2.874", "H 1.802 -1.510 -0.659", "H 1.031 -0.702 -1.730"]}, "run_times": ["search by a learned potential (OrbMol-v2) plus a model of solvation (26 atoms): 669 s on 32 vCPUs (Intel Xeon).", "convergence of saddles, with the descents to their ends, by B3LYP-D4 in C-PCM water, in PySCF, 3 runs (26 atoms): 1,153 to 1,323 s each on 8 vCPUs (AMD EPYC, Intel Xeon).", "relaxation of the lowest candidates by B3LYP-D4 in C-PCM water, in PySCF, 2 runs (26 atoms): 399 to 507 s each on 8 vCPUs (AMD EPYC, Intel Xeon).", "vibrations by B3LYP-D4 in C-PCM water, in PySCF, 3 runs (26 atoms): 820 to 1,246 s each on 16 vCPUs (AMD EPYC, Intel Xeon).", "def2-TZVPD single points in PySCF, in four functionals in SMD water, and in ωB97M-V also in C-PCM and a vacuum, 9 runs (3 to 26 atoms): 18 to 1,231 s each on 4 vCPUs (AMD EPYC, Intel Xeon).", "search by a learned potential (OrbMol-v2) plus a model of solvation, 3 runs (11 to 15 atoms): 15 to 381 s each on 16 vCPUs (AMD EPYC, Intel Xeon).", "relaxation of the lowest candidates by B3LYP-D4 in C-PCM water, in PySCF, 5 runs (3 to 15 atoms): 17 to 137 s each on 4 vCPUs (AMD EPYC).", "vibrations by B3LYP-D4 in C-PCM water, in PySCF, 5 runs (3 to 15 atoms): 7 to 336 s each on 4 vCPUs (AMD EPYC).", "search by a learned potential (OrbMol-v2) plus a model of solvation, 2 runs (3 to 4 atoms): 10 to 60 s each on 4 vCPUs (AMD EPYC).", "ωB97M-V/def2-QZVPPD single point in SMD water, in PySCF, 3 runs (26 atoms): 208 to 334 s each on 16 vCPUs (AMD EPYC, Intel Xeon).", "ωB97M-V/def2-QZVPPD single point in SMD water, in PySCF, 2 runs (11 to 15 atoms): 48 to 143 s each on 4 vCPUs (AMD EPYC)."]}